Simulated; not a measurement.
{"formula": "Ca3SbP", "space_group": "Pnma", "property": "infrared spectrum", "method": {"name": "r²SCAN+rVV10, from the harmonic vibrations at Γ and the Born charges, with the response to a field in r²SCAN", "program": "dft", "known_error": "In our tests of r²SCAN on 200 measured infrared and Raman lines of 41 crystals, half of the frequencies were within 1.6% and nine in ten within 7%, soft ones worst, but no intensity was compared with a measurement."}, "notes": ["By symmetry, the optical modes are 7Ag + 5B1g + 7B2g + 5B3g, seen in Raman spectra alone; 9B1u + 7B2u + 9B3u, seen in infrared spectra alone; and 8Au, seen in neither.", "Only a few kinds of bond are examined in naming a mode's motion, so it may also stretch others.", "The lines are at their harmonic, transverse frequencies. Stability away from Γ wasn't calculated. Intensities are areas, averaged over directions and for a mole of the formula as it's written. A relative one has the largest as 100, and is null where symmetry forbids the line. Brackets give the direction of the field that is absorbed. Only the main shares of the kinetic energy are given.", "The values leave out spin–orbit coupling.", "The remaining notes are on the crystal's structure and ground state.", "The gap in r²SCAN+rVV10 is typically 20 to 30% too narrow, by our tests."], "caution": "Some of these results are doubtful; see the notes after them.", "structure": {"cell": {"a": 7.785, "b": 10.532, "c": 7.404}, "sites": [["Ca", "4c", 0.047, 0.25, 0.1109], ["Ca", "8d", 0.1965, 0.056, 0.6935], ["Sb", "4c", 0.4332, 0.25, 0.9813], ["P", "4a", 0, 0, 0]], "relaxed_in": "r²SCAN+rVV10", "starting_structure": "a calculated one from the Alexandria database"}, "values": {"infrared_active_lines": 25, "strongest_line_cm-1": 293, "its_intensity_km_per_mol": 417, "total_intensity_km_per_mol": 2333, "highest_polar_longitudinal_frequency_cm-1": 345, "lines": [{"frequency_cm-1": 42, "symmetry": "Au", "relative_intensity": null, "raman_active": false, "kinetic_energy": "Sb 55%, Ca 42%"}, {"frequency_cm-1": 62, "symmetry": "B2u (∥ b)", "relative_intensity": 35, "raman_active": false, "kinetic_energy": "Ca 71%, Sb 25%"}, {"frequency_cm-1": 63, "symmetry": "B1g", "relative_intensity": null, "raman_active": true, "kinetic_energy": "Sb 53%, Ca 47%"}, {"frequency_cm-1": 68, "symmetry": "Ag", "relative_intensity": null, "raman_active": true, "kinetic_energy": "Sb 72%, Ca 28%"}, {"frequency_cm-1": 68, "symmetry": "B3u (∥ a)", "relative_intensity": 8, "raman_active": false, "kinetic_energy": "Sb 70%, Ca 26%"}, {"frequency_cm-1": 69, "symmetry": "B2g", "relative_intensity": null, "raman_active": true, "kinetic_energy": "Sb 84%, Ca 16%"}, {"frequency_cm-1": 72, "symmetry": "B1u (∥ c)", "relative_intensity": 0, "raman_active": false, "kinetic_energy": "Sb 64%, Ca 32%"}, {"frequency_cm-1": 72, "symmetry": "B3g", "relative_intensity": null, "raman_active": true, "kinetic_energy": "Sb 71%, Ca 29%"}, {"frequency_cm-1": 72, "symmetry": "Ag", "relative_intensity": null, "raman_active": true, "kinetic_energy": "Ca 67%, Sb 33%"}, {"frequency_cm-1": 81, "symmetry": "Au", "relative_intensity": null, "raman_active": false, "kinetic_energy": "Ca 64%, Sb 35%"}, {"frequency_cm-1": 83, "symmetry": "B1g", "relative_intensity": null, "raman_active": true, "kinetic_energy": "Ca 72%, Sb 28%"}, {"frequency_cm-1": 92, "symmetry": "B1u (∥ c)", "relative_intensity": 29, "raman_active": false, "kinetic_energy": "Ca 72%, Sb 26%"}, {"frequency_cm-1": 99, "symmetry": "B2g", "relative_intensity": null, "raman_active": true, "kinetic_energy": "Sb 59%, Ca 41%"}, {"frequency_cm-1": 106, "symmetry": "Ag", "relative_intensity": null, "raman_active": true, "kinetic_energy": "Sb 72%, Ca 28%"}, {"frequency_cm-1": 106, "symmetry": "B3g", "relative_intensity": null, "raman_active": true, "kinetic_energy": "Ca 73%, Sb 27%"}, {"frequency_cm-1": 107, "symmetry": "B2u (∥ b)", "relative_intensity": 7, "raman_active": false, "kinetic_energy": "Ca 48%, P 30%, Sb 22%"}, {"frequency_cm-1": 109, "symmetry": "B3u (∥ a)", "relative_intensity": 15, "raman_active": false, "kinetic_energy": "Ca 56%, Sb 38%"}, {"frequency_cm-1": 110, "symmetry": "Au", "relative_intensity": null, "raman_active": false, "kinetic_energy": "Ca 67%, P 27%"}, {"frequency_cm-1": 113, "symmetry": "B2g", "relative_intensity": null, "raman_active": true, "kinetic_energy": "Ca 62%, Sb 38%"}, {"frequency_cm-1": 117, "symmetry": "Au", "relative_intensity": null, "raman_active": false, "kinetic_energy": "Ca 61%, P 38%"}, {"frequency_cm-1": 117, "symmetry": "B3u (∥ a)", "relative_intensity": 1, "raman_active": false, "kinetic_energy": "Ca 94%"}, {"frequency_cm-1": 118, "symmetry": "B1u (∥ c)", "relative_intensity": 0, "raman_active": false, "kinetic_energy": "Ca 64%, Sb 24%"}, {"frequency_cm-1": 120, "symmetry": "Ag", "relative_intensity": null, "raman_active": true, "kinetic_energy": "Ca 97%"}, {"frequency_cm-1": 132, "symmetry": "B3u (∥ a)", "relative_intensity": 0, "raman_active": false, "kinetic_energy": "Ca 54%, P 26%, Sb 19%"}, {"frequency_cm-1": 140, "symmetry": "B2u (∥ b)", "relative_intensity": 6, "raman_active": false, "kinetic_energy": "Ca 68%, P 27%"}, {"frequency_cm-1": 145, "symmetry": "B1u (∥ c)", "relative_intensity": 3, "raman_active": false, "kinetic_energy": "Ca 68%, Sb 20%"}, {"frequency_cm-1": 147, "symmetry": "B2g", "relative_intensity": null, "raman_active": true, "kinetic_energy": "Ca 91%"}, {"frequency_cm-1": 154, "symmetry": "B1g", "relative_intensity": null, "raman_active": true, "kinetic_energy": "Ca 82%, Sb 18%"}, {"frequency_cm-1": 164, "symmetry": "Au", "relative_intensity": null, "raman_active": false, "kinetic_energy": "Ca 78%, P 19%"}, {"frequency_cm-1": 166, "symmetry": "B2u (∥ b)", "relative_intensity": 25, "raman_active": false, "kinetic_energy": "Ca 81%, P 16%"}, {"frequency_cm-1": 171, "symmetry": "B3u (∥ a)", "relative_intensity": 0, "raman_active": false, "kinetic_energy": "Ca 77%"}, {"frequency_cm-1": 173, "symmetry": "Ag", "relative_intensity": null, "raman_active": true, "kinetic_energy": "Ca 82%, Sb 18%"}, {"frequency_cm-1": 173, "symmetry": "B3g", "relative_intensity": null, "raman_active": true, "kinetic_energy": "Ca 98%"}, {"frequency_cm-1": 173, "symmetry": "B1u (∥ c)", "relative_intensity": 38, "raman_active": false, "kinetic_energy": "Ca 72%, Sb 16%"}, {"frequency_cm-1": 175, "symmetry": "B3u (∥ a)", "relative_intensity": 50, "raman_active": false, "kinetic_energy": "Ca 82%"}, {"frequency_cm-1": 179, "symmetry": "Ag", "relative_intensity": null, "raman_active": true, "kinetic_energy": "Ca 97%"}, {"frequency_cm-1": 179, "symmetry": "B1u (∥ c)", "relative_intensity": 0, "raman_active": false, "kinetic_energy": "Ca 91%"}, {"frequency_cm-1": 189, "symmetry": "B2g", "relative_intensity": null, "raman_active": true, "kinetic_energy": "Ca 91%"}, {"frequency_cm-1": 202, "symmetry": "B1g", "relative_intensity": null, "raman_active": true, "kinetic_energy": "Ca 100%", "motion": "stretches Ca–P"}, {"frequency_cm-1": 204, "symmetry": "Ag", "relative_intensity": null, "raman_active": true, "kinetic_energy": "Ca 100%", "motion": "stretches Ca–P"}, {"frequency_cm-1": 209, "symmetry": "B3g", "relative_intensity": null, "raman_active": true, "kinetic_energy": "Ca 100%", "motion": "stretches Ca–P"}, {"frequency_cm-1": 213, "symmetry": "B2g", "relative_intensity": null, "raman_active": true, "kinetic_energy": "Ca 100%"}, {"frequency_cm-1": 245, "symmetry": "B1g", "relative_intensity": null, "raman_active": true, "kinetic_energy": "Ca 99%", "motion": "stretches Ca–P"}, {"frequency_cm-1": 257, "symmetry": "B1u (∥ c)", "relative_intensity": 0, "raman_active": false, "kinetic_energy": "P 87%", "motion": "stretches Ca–P"}, {"frequency_cm-1": 262, "symmetry": "Au", "relative_intensity": null, "raman_active": false, "kinetic_energy": "P 87%", "motion": "stretches Ca–P"}, {"frequency_cm-1": 263, "symmetry": "B2g", "relative_intensity": null, "raman_active": true, "kinetic_energy": "Ca 100%", "motion": "stretches Ca–P"}, {"frequency_cm-1": 265, "symmetry": "B2u (∥ b)", "relative_intensity": 11, "raman_active": false, "kinetic_energy": "P 92%", "motion": "stretches Ca–P"}, {"frequency_cm-1": 266, "symmetry": "B3u (∥ a)", "relative_intensity": 9, "raman_active": false, "kinetic_energy": "P 89%", "motion": "stretches Ca–P"}, {"frequency_cm-1": 272, "symmetry": "B3g", "relative_intensity": null, "raman_active": true, "kinetic_energy": "Ca 100%", "motion": "stretches Ca–P"}, {"frequency_cm-1": 285, "symmetry": "B1u (∥ c)", "relative_intensity": 10, "raman_active": false, "kinetic_energy": "P 93%", "motion": "stretches Ca–P"}, {"frequency_cm-1": 287, "symmetry": "B3u (∥ a)", "relative_intensity": 82, "raman_active": false, "kinetic_energy": "P 62%, Ca 38%", "motion": "stretches Ca–P"}, {"frequency_cm-1": 288, "symmetry": "B2u (∥ b)", "relative_intensity": 18, "raman_active": false, "kinetic_energy": "P 59%, Ca 41%", "motion": "stretches Ca–P"}, {"frequency_cm-1": 293, "symmetry": "Au", "relative_intensity": null, "raman_active": false, "kinetic_energy": "P 62%, Ca 38%", "motion": "stretches Ca–P"}, {"frequency_cm-1": 293, "symmetry": "B1u (∥ c)", "relative_intensity": 100, "raman_active": false, "kinetic_energy": "P 62%, Ca 38%", "motion": "stretches Ca–P"}, {"frequency_cm-1": 309, "symmetry": "B3u (∥ a)", "relative_intensity": 29, "raman_active": false, "kinetic_energy": "P 82%, Ca 17%", "motion": "stretches Ca–P"}, {"frequency_cm-1": 311, "symmetry": "Au", "relative_intensity": null, "raman_active": false, "kinetic_energy": "P 62%, Ca 38%", "motion": "stretches Ca–P"}, {"frequency_cm-1": 314, "symmetry": "B2u (∥ b)", "relative_intensity": 83, "raman_active": false, "kinetic_energy": "P 61%, Ca 38%", "motion": "stretches Ca–P"}]}, "ground_state": {"method": "r²SCAN+rVV10", "program": "dft", "energy_above_hull_meV_per_atom": 0, "magnetic_order": "none"}, "notes_on_the_results": {"notes": ["The second strongest line, at 314 cm⁻¹, is 83% as strong as the strongest, so a small error could make them change places.", "The Born charges, as means over directions and each element's atoms, are 2.15 for Ca, −3.10 for Sb and −3.35 for P. A line's dipole needn't follow from the mean Born charges, since their principal values run from 1.69 to 2.46 for Ca."]}, "run_times": {"this_property": ["r²SCAN+rVV10 finite-difference Γ-point phonons with their ground state (20 atoms, 36 k-points): 4.5 min on 16 vCPUs (Intel Xeon).", "r²SCAN DFPT permittivity and Born charges with their ground state (20 atoms, 36 k-points, further k-points of its own for the field's response): 74 s on 16 vCPUs (AMD EPYC).", "Together these used 92 vCPU-minutes."]}}